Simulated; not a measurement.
{"formula": "Ba2Cu2O5", "space_group": "Pna2_1", "property": "dielectric response", "method": {"name": "r²SCAN perturbation theory, at 0 K", "program": "dft", "known_error": "In our tests against measurements, in r²SCAN, electronic permittivities over 5, in transition metals' compounds, were typically 16% too high (12 crystals), and static ones under 20 in those compounds were 13% off (10, mostly measured at room temperature)."}, "notes": ["In our tests on crystals that have gaps under 1.5 eV and no Pb or Bi, the electronic permittivity was up to 40% off.", "Our six compounds of Cu had electronic permittivities 15 to 38% too high.", "The indices and the reflectance, at normal incidence, hold well below the gap and above the vibrations, and the polarisability is by Clausius and Mossotti's relation. A single permittivity is a mean over directions, and the single index and the reflectance follow from the mean electronic permittivity. The principal indices are listed lowest first, and the birefringence is their spread.", "Tensors have x along a and y in the plane of a and b, and a Born tensor is that of the atom at its site's listed position, with a row for each direction of the field. An element's sites are numbered in the structure's order.", "The listed frequencies are harmonic, at Γ and transverse, with each degenerate set given once. Stability away from Γ wasn't calculated.", "The static permittivity is for a cell that keeps its shape, so it leaves out any part from a piezoelectric strain.", "The remaining notes are on the crystal's structure and ground state.", "In our tests on oxides and fluorides of Cu or Ag that is beyond divalent, the gap in r²SCAN was typically 45 to 65% narrower than HSE06's, which may itself be too wide."], "caution": "Some of these results are doubtful; see the notes after them.", "values": {"static_permittivity": 11.3, "electronic_permittivity": 5.14, "ionic_permittivity": 6.2, "refractive_index": 2.27, "principal_refractive_indices": [1.913, 2.276, 2.563], "birefringence": 0.649, "reflectance_below_the_gap": 0.15, "electronic_polarisability_Å3_per_formula_unit": 21.0, "static_permittivity_tensor": [[13.8, 0, 0], [0, 9.68, 0], [0, 0, 10.6]], "electronic_permittivity_tensor": [[6.57, 0, 0], [0, 3.66, 0], [0, 0, 5.18]], "born_charges_e": [{"site": "Ba1", "mean": 2.86, "tensor": [[2.53, 0.01, -0.27], [0.3, 2.91, 0.31], [0.34, 0, 3.13]]}, {"site": "Ba2", "mean": 2.86, "tensor": [[2.54, -0.02, -0.25], [-0.17, 2.9, -0.32], [0.33, -0.21, 3.13]]}, {"site": "Cu1", "mean": 1.41, "tensor": [[2.43, -1.11, -0.46], [-0.44, 0.44, -0.04], [-0.65, 0.08, 1.36]]}, {"site": "Cu2", "mean": 1.43, "tensor": [[2.49, -1.08, -0.45], [-0.4, 0.43, -0.06], [-0.69, 0.03, 1.36]]}, {"site": "O1", "mean": -2.1, "tensor": [[-1.78, -0.08, -0.53], [-0.14, -1.62, 0.19], [-0.33, -0.12, -2.9]]}, {"site": "O2", "mean": -1.36, "tensor": [[-1.85, 0.45, -0.22], [0.01, -1.09, 0.01], [-0.05, -0.07, -1.13]]}, {"site": "O3", "mean": -1.62, "tensor": [[-2.72, 0.01, 0.77], [-0.01, -1.27, -0.02], [-0.13, 0.01, -0.86]]}, {"site": "O4", "mean": -1.4, "tensor": [[-1.89, 0.44, -0.2], [0.01, -1.12, 0.02], [-0.05, -0.03, -1.19]]}, {"site": "O5", "mean": -2.08, "tensor": [[-1.75, 0.1, -0.52], [0.06, -1.58, -0.12], [-0.37, 0.02, -2.9]]}], "infrared_active_frequencies_cm-1": [46, 49, 58, 61, 63, 63, 66, 70, 72, 88, 95, 96, 108, 115, 115, 120, 122, 126, 127, 129, 139, 141, 147, 150, 154, 154, 171, 175, 179, 181, 192, 193, 198, 215, 240, 251, 258, 258, 259, 274, 275, 279, 284, 285, 302, 309, 310, 323, 338, 349, 360, 419, 422, 433, 447, 457, 465, 515, 518, 525, 539, 539, 540, 597, 605, 605, 607, 610, 612, 619, 624, 624, 638, 644, 646, 650, 669, 673], "permittivity_that_each_adds": [0.04, 0.05, 0.0, 0.01, 0.0, 0.01, 0.01, 0.01, 0.0, 0.0, 0.38, 0.04, 0.0, 1.23, 0.04, 0.1, 0.0, 0.05, 0.02, 0.98, 0.34, 0.45, 0.0, 0.72, 0.01, 0.03, 0.05, 0.03, 0.01, 0.02, 0.02, 0.0, 0.15, 0.01, 0.0, 0.0, 0.0, 0.0, 0.0, 0.13, 0.01, 0.0, 0.1, 0.0, 0.25, 0.0, 0.02, 0.0, 0.01, 0.0, 0.0, 0.0, 0.05, 0.0, 0.07, 0.0, 0.0, 0.0, 0.0, 0.04, 0.0, 0.0, 0.0, 0.24, 0.0, 0.06, 0.0, 0.02, 0.0, 0.26, 0.0, 0.01, 0.0, 0.01, 0.04, 0.01, 0.03, 0.0], "other_optical_frequencies_cm-1": [32, 48, 53, 68, 93, 108, 127, 145, 155, 172, 177, 199, 215, 255, 276, 301, 323, 338, 419, 447, 515, 542, 603, 611, 622, 651, 674], "highest_polar_longitudinal_frequency_cm-1": 683}, "structure": {"cell": {"a": 10.596, "b": 4.125, "c": 13.91}, "sites": [["Ba", "4a", 0.0434, 0.1818, 0], ["Ba", "4a", 0.2088, 0.171, 0.3227], ["Cu", "4a", 0.0126, 0.3406, 0.708], ["Cu", "4a", 0.2346, 0.1569, 0.6188], ["O", "4a", 0.044, 0.6642, 0.331], ["O", "4a", 0.0819, 0.3274, 0.5865], ["O", "4a", 0.1255, 0.4425, 0.1624], ["O", "4a", 0.164, 0.1617, 0.7405], ["O", "4a", 0.2085, 0.672, 0.9964]], "relaxed_in": "r²SCAN", "starting_structure": "a calculated one from the Materials Project"}, "ground_state": {"method": "r²SCAN", "program": "dft", "energy_above_hull_meV_per_atom": 28, "magnetic_order": "none"}, "notes_on_the_results": {"notes": ["The k-mesh may be coarse for the vibrations. It wasn't refined further, since a small error in their forces would change the static permittivity by under 4%.", "The least direct gap is only 1.34 eV in r²SCAN, whose gaps are usually too narrow, so the electronic permittivity and the figures that grow with it may be too large. In our tests r²SCAN's ε∞ was 7% above measurement in GaAs, but 29% in Cu₂O, whose band edge has d states.", "Of the 6.20 that the ions add to the mean permittivity, 1.23 comes from the vibration at 115 cm⁻¹ (kinetic energy 43% Ba, 38% Cu and 19% O), 0.98 from that at 129 cm⁻¹ (44% Ba, 41% Cu and 15% O) and 0.72 from that at 150 cm⁻¹ (45% Cu, 33% Ba and 22% O). The lowest vibration that adds 0.1 or more is at 95 cm⁻¹ (64% Ba, 21% Cu and 15% O), and adds 0.38. The polar vibrations' mean frequency, weighted by what each adds and taken over inverse squares, is 140 cm⁻¹. That leaves out those under 63 cm⁻¹, which together add only 0.10.", "The lowest optical vibration's kinetic energy is 53% Ba, 29% Cu and 18% O, and the highest one's 79% O and 21% Cu.", "The remaining notes are on the crystal's structure and ground state.", "Learned potentials relaxed some other structures of this formula and put them higher, and DFT didn't calculate them, so one may still be lower."]}, "run_times": {"this_property": ["r²SCAN DFPT Γ-point phonons, permittivity and Born charges with their ground state (36 atoms, 48 k-points, further k-points of its own for the field's response): 4.2 min on 16 vCPUs (AMD EPYC)."]}}